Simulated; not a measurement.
{"formula": "MoFeRh6", "space_group": "P4/mmm", "property": "altermagnetism and spin splitting", "method": {"name": "r²SCAN", "program": "dft", "known_error": "Its classing of a given order agreed with a second analysis for all 137 antiferromagnets in our tests, so it is as sure as the calculated order and structure."}, "notes": ["In the calculated order, spins are parallel out to 5.39 Å, and opposed in 1/3 of the Fe–Fe pairs at 7.61 Å and in half at 8.51 Å. The real crystal's pattern can be another.", "The remaining notes are on the crystal's structure and ground state.", "r²SCAN puts the magnetic metals Cr, Fe and Co too low in energy beside many of their compounds, so one that has been made can seem unstable, most of all where that element is among its competing phases.", "r²SCAN can give a metal moments that are too large, or that the real one lacks, and can choose the wrong order."], "structure": {"cell": {"a": 3.808, "c": 7.601}, "sites": [["Mo", "1a", 0, 0, 0], ["Fe", "1b", 0, 0, 0.5], ["Rh", "1c", 0.5, 0.5, 0], ["Rh", "1d", 0.5, 0.5, 0.5], ["Rh", "4i", 0, 0.5, 0.2484]], "relaxed_in": "r²SCAN", "starting_structure": "a calculated one from the Alexandria database"}, "values": {"is_altermagnet": false, "largest_spin_moment_within_a_sphere_μB": 3.44}, "ground_state": {"method": "r²SCAN", "program": "dft", "energy_above_hull_meV_per_atom": 10, "magnetic_order": "antiferromagnetic"}, "notes_on_the_results": {"notes": ["It isn't an altermagnet, since a translation takes one spin's atoms to the other's, which makes the two spins' bands the same at every k-point. None of the orders that were searched is one."]}}